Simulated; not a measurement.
{"compound": "Lu(C5H4SiMe3)3", "formula": "C24H39LuSi3", "g_per_mol": 586.8, "ligands_with_charges_guessed_from_their_bond_lengths": {"C5H4SiMe3": "C[Si](C)(C)c1cc[cH-]c1, bound by 5 C"}, "crystal": "The start is a measured structure (at 83 K, Peterson et al., 2013, doi:10.1021/om400116d; COD 4080715). As it's used here, it's in Pbca and is made of molecules, with 8 C24H39LuSi3 in a primitive cell.", "method": "Plane-wave PAW DFT in VASP 6.6.1, at 520 eV, without spin–orbit coupling. rev-vdW-DF2 relaxed the crystal, with its cell and in its starting symmetry unless a mode at Γ proved clearly unstable, and the free molecule. r²SCAN-D4, r²SCAN+rVV10 and, in all but the dearest crystals, PBE0-D4 are single points on those structures. The compound is taken to stay this crystal and to evaporate whole: melting, other crystal forms, the loss of a ligand and decomposition weren't calculated, so a value doesn't show that it can be sublimed. Each molecule is in a cube that keeps it over 9 Å from its images, with a dipole correction. The crystal's k-mesh is 2×1×1 for its energies, in a primitive cell of 8.1×22.1×28.5 Å, and repeats over at least 10.5 Å for its relaxation. PBE0's exact exchange is cut off at 7 Å in both phases. No larger or smaller molecule was tried in the vapour. Its vibrations weren't calculated, so it has no vapour pressure, and the crystal's stability is untested.", "known_errors": ["In a check against measurements, rev-vdW-DF2 met our marks for enthalpies and temperatures, but missed our mark for changes between like compounds. They're mostly halides, carbonyls, cyclopentadienyls and β-diketonates, with no amide or alkoxide. Some vibrations, single points and gases' shapes were redone after its first scores.", "On 69 measured crystals the enthalpy's mean error was 13% in rev-vdW-DF2, 13% in r²SCAN-D4, 19% in r²SCAN+rVV10 and 11% in PBE0-D4, with biases of +8%, +3%, +17% and +3%. Part of that is the measurements', as two of one compound differ by 13% on average, in the 39 that have several. In rev-vdW-DF2 the change between 92 like pairs was off by 14 kJ/mol (81% of its mean size), with the right sign in 40 of the 53 changes of 10 kJ/mol or more.", "On 29, the kelvins at which a measured pressure is reached were off by 8%, 12%, 8% and 12%, in that order of methods, and the pressures by a mean 1.0, 1.6, 1.0 and 1.7 powers of ten. For the 16 metal-organics, hypothetical packings included, log10 of the calculated pressure over the measured one averaged +1.2, +1.9, +0.1 and +2.4, and 9 M(acac)3's entropies of sublimation were 12 to 20% too high, which r²SCAN+rVV10's high enthalpies offset.", "Hypothetical packings were off by 24% in 25 enthalpies and 15% in 6 temperatures, in rev-vdW-DF2. The worst temperature, ZrBr4's, was off by -44%.", "A second DFT program, our DFT code, repeated 44 early crystals' static energies on the same structures. It differed by a mean 1.5% in r²SCAN+rVV10, but was always lower in rev-vdW-DF2: by 4 to 7% for compounds with carbon, and by up to 18% for halides.", "In small crystals, 680 eV (six tested) or finer grids (five) moved the static energies by 0.6% at most. Another 3 Å on the least vacuum and the mesh's least repeat (eleven) moved them by up to 0.3%, or 2% in SbI3. A larger cell for the vibrations moved six crystals' entropies by up to 1.6%, and their lowest optical modes by up to 7%, but in 39 whose first cell had forces of over 0.04 eV/Å it moved the entropy by up to 6%, and in 17 of those a low mode by 10 to 58%. ", "For a random 30 early molecules of over 35 atoms, a longer search of the gas's shapes, from another seed, gained at most 0.6 kJ/mol (0.3% of the static energy). "], "spin": {"net_unpaired_electrons": "0", "about": "No other spin of the crystal's own molecule was calculated. The 4f shell of Lu is held in the core, and isn't counted."}, "sublimation": [{"change": "Lu(C5H4SiMe3)3, crystal → Lu(C5H4SiMe3)3, gas", "static_energy_kJ_per_mol": {"rev-vdW-DF2": 153.0, "r²SCAN-D4": 128.7, "r²SCAN+rVV10": 151.3, "PBE0-D4": 128.1, "range": "24.9 kJ/mol, 18% of their mean size"}, "enthalpy_at_298_K_kJ_per_mol_guessed_as_2RT_less": {"rev-vdW-DF2": 148.0, "r²SCAN-D4": 123.7, "r²SCAN+rVV10": 146.3, "PBE0-D4": 123.1, "range": "24.9 kJ/mol, 18% of their mean size"}}], "parts_of_the_first_static_energy_kJ_per_mol": {"parting_the_rigid_molecules_in_rev-vdW-DF2": 164.9, "their_relaxing_in_the_gas_in_rev-vdW-DF2": -11.9, "the_D4_term_of_r²SCAN-D4": 96.7, "the_D4_term_of_PBE0-D4": 155.0}, "in_rev-vdW-DF2": {"mean_bonds_Å": {"measured": {"Lu–C": 2.651}, "relaxed_crystal": {"Lu–C": 2.638}, "gas": {"Lu–C": 2.635}}, "crystal": {"density_g_per_cm3": 1.533, "short_contacts_between_molecules_Å": {"C···H": 2.69, "H···H": 2.17, "C···C": 3.47}, "space_group": "Pbca", "hall_symbol": "-P 2ac 2ab", "cell_Å_and_degrees": [8.082, 22.053, 28.533, 90.0, 90.0, 90.0], "fractional_sites": "Lu 0.0723 0.2684 0.1245; Si 0.2182 0.3999 0.0277; Si 0.2341 0.1147 0.1798; Si 0.7687 0.4107 0.1488; C 0.2330 0.4582 0.0758; C 0.4093 0.4090 0.9903; C 0.0328 0.4114 0.9887; C 0.4329 0.0982 0.1480; C 0.2409 0.0753 0.2386; C 0.0540 0.0834 0.1455; C 0.5729 0.4163 0.1843; C 0.9419 0.4357 0.1887; C 0.7541 0.4626 0.0966; C 0.2079 0.2161 0.0514; C 0.3420 0.2337 0.0809; C 0.2332 0.3011 0.2003; C 0.0714 0.2849 0.2158; C 0.7697 0.2257 0.1261; C 0.7991 0.2463 0.0794; C 0.1371 0.2696 0.0326; C 0.3487 0.2975 0.0817; C 0.3141 0.2474 0.1857; C 0.0520 0.2221 0.2092; C 0.7600 0.2771 0.1555; C 0.8111 0.3101 0.0808; C 0.2203 0.3211 0.0517; C 0.2015 0.1977 0.1894; C 0.7906 0.3304 0.1283; H 0.1264 0.4575 0.0998; H 0.2432 0.5044 0.0612; H 0.3452 0.4500 0.0969; H 0.4021 0.3800 0.9589; H 0.4240 0.4563 0.9784; H 0.5212 0.3959 0.0100; H 0.0230 0.3731 0.9640; H 0.0477 0.4532 0.9679; H 0.9146 0.4148 0.0077; H 0.5380 0.1227 0.1638; H 0.4265 0.1102 0.1106; H 0.4602 0.0493 0.1499; H 0.1277 0.0843 0.2590; H 0.3469 0.0912 0.2596; H 0.2531 0.0258 0.2342; H 0.0643 0.0338 0.1418; H 0.0490 0.1027 0.1099; H 0.9350 0.0932 0.1629; H 0.5602 0.4613 0.2008; H 0.5748 0.3820 0.2123; H 0.4624 0.4080 0.1625; H 0.9278 0.4842 0.1972; H 0.9363 0.4109 0.2221; H 0.0664 0.4289 0.1738; H 0.7375 0.5101 0.1080; H 0.6476 0.4505 0.0743; H 0.8658 0.4608 0.0746; H 0.1712 0.1698 0.0431; H 0.4252 0.2036 0.0996; H 0.2869 0.3465 0.2012; H 0.9786 0.3153 0.2301; H 0.7533 0.1786 0.1367; H 0.8070 0.2183 0.0481; H 0.0345 0.2709 0.0079; H 0.4409 0.3241 0.1006; H 0.4404 0.2452 0.1725; H 0.9410 0.1963 0.2179; H 0.7373 0.2760 0.1932; H 0.8317 0.3392 0.0505"}, "gas": {"Lu(C5H4SiMe3)3": {"search": "The learned potential OrbMol-v2 relaxed 40 shaken starts, with any groups turned, and no other isomer tried. DFT relaxed the shape that it has in the crystal's start, and the potential's lowest. The second ended lower, by 3.3 kJ/mol.", "ligand_atoms_at_bonding_distance": "Lu has 15 C", "dipole_D": 0.03, "structure_Å": "Lu -0.080 -0.294 -0.203; Si -3.453 -2.068 -1.355; Si 1.916 0.168 3.304; Si 1.890 3.205 -1.040; C -4.601 -3.208 -0.394; C -4.444 -1.096 -2.626; C -2.164 -3.135 -2.230; C 1.121 -0.713 4.767; C 3.777 0.287 3.563; C 1.223 1.922 3.212; C 2.367 4.216 -2.556; C 0.723 4.231 0.025; C 3.466 2.772 -0.102; C -2.016 1.054 0.953; C -1.722 -0.052 1.805; C 0.931 -2.632 0.443; C 1.948 -1.928 -0.263; C -0.646 0.401 -2.650; C 0.585 -0.313 -2.752; C -2.620 0.543 -0.218; C -2.117 -1.228 1.134; C 0.758 -1.996 1.693; C 2.353 -0.838 0.537; C -0.385 1.611 -1.972; C 1.591 0.477 -2.156; C -2.655 -0.881 -0.149; C 1.605 -0.852 1.765; C 1.005 1.666 -1.625; H -4.046 -3.787 0.362; H -5.102 -3.926 -1.063; H -5.377 -2.632 0.133; H -3.815 -0.421 -3.227; H -4.952 -1.780 -3.324; H -5.217 -0.483 -2.134; H -2.653 -3.867 -2.895; H -1.559 -3.703 -1.504; H -1.476 -2.535 -2.846; H 1.317 -0.161 5.700; H 1.525 -1.730 4.884; H 0.028 -0.797 4.658; H 4.016 0.860 4.473; H 4.269 0.788 2.714; H 4.224 -0.715 3.662; H 0.133 1.935 3.060; H 1.686 2.503 2.400; H 1.433 2.456 4.154; H 2.877 5.151 -2.271; H 1.476 4.480 -3.147; H 3.044 3.645 -3.211; H 1.223 5.145 0.385; H -0.158 4.546 -0.558; H 0.362 3.678 0.906; H 4.014 3.689 0.170; H 4.139 2.161 -0.725; H 3.267 2.215 0.825; H -1.853 2.106 1.187; H -1.291 0.006 2.802; H 0.426 -3.537 0.105; H 2.339 -2.191 -1.243; H -1.607 0.075 -3.043; H 0.727 -1.279 -3.235; H -2.968 1.138 -1.060; H -2.041 -2.241 1.526; H 0.066 -2.311 2.471; H 3.129 -0.119 0.282; H -1.116 2.384 -1.745; H 2.641 0.204 -2.077"}}}, "run_times": ["r²SCAN single point on a molecule, to choose its spin, in VASP (67 atoms): 119 s on 32 vCPUs (AMD EPYC).", "rev-vdW-DF2 relaxation of a crystal and its cell in VASP, 3 runs (536 atoms): 10,872 to 18,152 s each on 32 vCPUs (AMD EPYC, Intel Xeon).", "single points on a crystal, up to r²SCAN+rVV10, in VASP (536 atoms): 6,828 s on 32 vCPUs (AMD EPYC).", "single points on a crystal, up to PBE0, in VASP (536 atoms): 21,227 s on 32 vCPUs (AMD EPYC).", "rev-vdW-DF2 single point on a molecule in its crystal's shape, in VASP (67 atoms): 184 s on 32 vCPUs (Intel Xeon).", "a search of a molecule's shapes, with the learned potential OrbMol-v2 (67 atoms): 598 s on 8 vCPUs (AMD EPYC).", "rev-vdW-DF2 relaxation of a molecule in VASP, 2 runs (67 atoms): 845 to 2,843 s each on 32 vCPUs (AMD EPYC).", "single points on a molecule, up to r²SCAN+rVV10, in VASP (67 atoms): 892 s on 32 vCPUs (AMD EPYC).", "single points on a molecule, up to PBE0, in VASP (67 atoms): 724 s on 32 vCPUs (AMD EPYC)."]}